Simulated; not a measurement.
{"formula": "La6In2NF", "space_group": "Fm-3m", "property": "Bader charges", "method": {"name": "r²SCAN+rVV10, with Bader's analysis of the density", "program": "our DFT code", "known_error": "In our tests on over 100 crystals, our DFT code's and VASP's mean charges of an element differed by 0.01 e in the median, and by about 0.3 e at most, in perchlorates, where our DFT code's match a calculation with all the electrons."}, "notes": ["A Bader charge is not an oxidation state: in a salt it's usually smaller, and in an alloy it also counts how the atoms share the space.", "Our own script averages the atoms' charges, and gives any maximum of the density on a bond between two like atoms of a non-metal or metalloid to those atoms.", "Electrons between the atoms, as in an electride, count as an atom's unless the density has a maximum there."], "values": {"mean_charges_e": {"La": 1.06, "In": -1.8, "N": -1.86, "F": -0.91}, "mean_basin_volumes_Å3": {"La": 26.2, "In": 42.2, "N": 13.4, "F": 11.3}}, "structure": {"cell": {"a": 10.213}, "sites": [["La", "24e", 0.2428, 0, 0], ["In", "8c", 0.25, 0.25, 0.25], ["N", "4a", 0, 0, 0], ["F", "4b", 0.5, 0.5, 0.5]], "relaxed_in": "r²SCAN+rVV10", "starting_structure": "a calculated one from the Alexandria database"}, "ground_state": {"method": "r²SCAN+rVV10", "program": "our DFT code", "energy_above_hull_meV_per_atom": 4, "magnetic_order": "none"}, "run_times": {"this_property": ["Our DFT code, r²SCAN+rVV10 single point with Bader charges (10 atoms, 7×7×7 k-mesh): 17 s on 4 vCPUs (AMD EPYC)."]}}